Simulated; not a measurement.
{"formula": "Ag5(PO4)Te", "space_group": "P4/nmm", "property": "orbital make-up of the electronic states", "method": {"name": "r²SCAN, with Löwdin's projections of the states", "program": "our DFT code", "known_error": "In our tests on 61 crystals, our DFT code and VASP agreed within 0.05 eV on a centre and 1 point on a share nine times in ten, but another choice of orbitals often changes a share by 10 to 60% of itself, and typically moves a centre by 0.1 eV, or by 0.3 for an early metal's d and 0.7 for a metal's p."}, "notes": ["Our DFT code projects the states on free atoms' orbitals, made orthogonal by Löwdin's method, and our own script averages over energy, so counts and shares are approximate.", "A shell's centre is the mean energy of the middle 80% of its filled states, over all its element's atoms, and its marks are the means around their 10% and 90% points. Its count includes its share of the bonds, so a formally empty shell has one too.", "What a shell has below the lowest energy that is counted, as in the 2s bands of N, O and F, is left out, so its count can be short.", "Energies are from the valence-band top, and states are counted down to −12 eV, or −17 for Te 5s. A shell may have gaps between its marks, so its centre is a mean and needn't be a level. Weight in a distant band can pull a mark far out, and the centre too.", "The shares of the highest filled and the lowest empty state are means over any states that are degenerate with them. Those within 0.3 eV can differ, since a flatter band nearby can outweigh that state.", "These states are calculated without spin–orbit coupling, which would split Te 5p.", "The remaining notes are on the crystal's structure and ground state.", "r²SCAN puts Cu's and Ag's filled d levels too high, so such a compound's gap is typically 0.8 to 1.5 eV too narrow, and can close."], "caution": "Some of these results are doubtful; see the notes after them.", "structure": {"origin_choice": 2, "cell": {"a": 6.986, "c": 7.387}, "sites": [["Ag", "2c", 0.25, 0.25, 0.0347], ["Ag", "8j", 0.0283, 0.0283, 0.2982], ["P", "2a", 0.75, 0.25, 0], ["O", "8i", 0.25, 0.5673, 0.8807], ["Te", "2c", 0.25, 0.25, 0.5112]], "relaxed_in": "r²SCAN", "starting_structure": "a calculated one from the Materials Project"}, "values": {"filled_shells": {"Ag 4d": {"electrons_per_atom": 9.9, "centre_eV": -3.48, "lower_mark_eV": -4.9, "upper_mark_eV": -2.0}, "P 3p": {"electrons_per_atom": 1.1, "centre_eV": -6.63, "lower_mark_eV": -7.2, "upper_mark_eV": -3.4}, "O 2p": {"electrons_per_atom": 5.1, "centre_eV": -4.42, "lower_mark_eV": -7.5, "upper_mark_eV": -1.5}, "Te 5s": {"electrons_per_atom": 1.8, "centre_eV": -11.8, "lower_mark_eV": -12.0, "upper_mark_eV": -7.2}, "Te 5p": {"electrons_per_atom": 4.6, "centre_eV": -3.24, "lower_mark_eV": -5.5, "upper_mark_eV": -0.7}}, "shares_within_0.3_eV_of_the_valence_band_top_percent": {"Te 5p": 46, "Ag 4d": 36, "O 2p": 10, "the rest": 7}, "shares_within_0.3_eV_of_the_conduction_band_bottom_percent": {"Te 5p": 19, "Ag 4d": 12, "Te 5s": 8, "O 2p": 3, "the rest": 57}, "shares_of_the_highest_filled_state_percent": {"Te 5p": 48, "Ag 4d": 36, "O 2p": 10, "the rest": 5}, "shares_of_the_lowest_empty_state_percent": {"Te 5p": 17, "Ag 4d": 13, "Te 5s": 10, "O 2p": 1, "the rest": 60}}, "ground_state": {"method": "r²SCAN", "program": "our DFT code", "energy_above_hull_meV_per_atom": 0, "magnetic_order": "none"}, "notes_on_the_results": {"notes": ["The rest of the states lies in shells that aren't named, such as most elements' outer s, or in no orbital, as between the atoms. At the conduction-band bottom it is so large that the named shells are a poor description. Most metals' empty p shells aren't projected on, so their neighbours' counts and shares take in part of that weight."]}, "run_times": {"this_property": ["Our DFT code, r²SCAN single point with density of states (22 atoms, 100 k-points, 8×8×8 k-mesh for the density of states): 35 s on 16 vCPUs (AMD EPYC)."]}}